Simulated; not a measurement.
{"formula": "FeSn2F6", "space_group": "P2_1/c", "property": "orbital make-up of the electronic states", "method": {"name": "r²SCAN+U (U = 2.5 eV on Fe), with Löwdin's projections of the states", "program": "our DFT code", "known_error": "In our tests on eleven compounds of Cr to Ni, VASP's U, which acts on other orbitals than our DFT code's, gave the d states 1 to 9 points more of the valence edge, in one made the lowest empty state another band's, and moved the d states' centre up by up to 0.4 eV and the anion's p down by up to 0.6 in the five where those were compared, while another choice of orbitals often changes a share by 10 to 60% of itself."}, "notes": ["Our DFT code projects the states on free atoms' orbitals, made orthogonal by Löwdin's method, and our own script averages over energy, so counts and shares are approximate.", "A shell's centre is the mean energy of the middle 80% of its filled states, over all its element's atoms, and its marks are the means around their 10% and 90% points. Its count includes its share of the bonds, so a formally empty shell has one too.", "What a shell has below the lowest energy that is counted, as in the 2s bands of N, O and F, is left out, so its count can be short.", "Energies are from the valence-band top, and states are counted down to −12 eV, or −17 for Sn 5s. A shell may have gaps between its marks, so its centre is a mean and needn't be a level. Weight in a distant band can pull a mark far out, and the centre too.", "The U lowers the filled states of the shell that it acts on and raises the empty ones, so these figures depend on its size.", "The shares of the highest filled and the lowest empty state are means over any states that are degenerate with them. Those within 0.3 eV can differ, since a flatter band nearby can outweigh that state.", "The rest of the states lies in shells that aren't named, such as most elements' outer s, or in no orbital, as between the atoms. Most metals' empty p shells aren't projected on, so their neighbours' counts and shares take in part of that weight.", "These states are calculated without spin–orbit coupling, which would split Sn 5p.", "The remaining notes are on the crystal's structure and ground state.", "In our tests on five chlorides and bromides, the gap in r²SCAN with a U was up to 1.5 eV too narrow. We have tested no fluoride, whose gap may be several eV too narrow.", "r²SCAN+U can choose the wrong magnetic order, or give one to a crystal that really has none."], "caution": "The crystal's structure or ground state is in some doubt; see the notes after the results.", "values": {"filled_shells": {"Fe 3d": {"electrons_per_atom": 6.1, "centre_eV": -3.25, "lower_mark_eV": -6.4, "upper_mark_eV": -0.2}, "Sn 5s": {"electrons_per_atom": 1.7, "centre_eV": -4.2, "lower_mark_eV": -8.2, "upper_mark_eV": -1.6}, "Sn 5p": {"electrons_per_atom": 0.8, "centre_eV": -4.21, "lower_mark_eV": -6.4, "upper_mark_eV": -1.6}, "F 2p": {"electrons_per_atom": 5.7, "centre_eV": -5.18, "lower_mark_eV": -7.0, "upper_mark_eV": -3.6}}, "shares_within_0.3_eV_of_the_valence_band_top_percent": {"Fe 3d": 93, "F 2p": 6, "Sn 5p": 1, "the rest": 1}, "shares_within_0.3_eV_of_the_conduction_band_bottom_percent": {"Sn 5p": 74, "F 2p": 7, "Fe 3d": 5, "the rest": 13}, "shares_of_the_highest_filled_state_percent": {"Fe 3d": 92, "F 2p": 6, "Sn 5p": 1, "the rest": 1}, "shares_of_the_lowest_empty_state_percent": {"Sn 5p": 77, "F 2p": 7, "Fe 3d": 2, "the rest": 14}}, "structure": {"cell": {"a": 5.681, "b": 7.843, "c": 9.237, "beta": 123.97}, "sites": [["Fe", "2a", 0, 0, 0], ["Sn", "4e", 0.2807, 0.1265, 0.7489], ["F", "4e", 0.1945, 0.1158, 0.2443], ["F", "4e", 0.2891, 0.6914, 0.605], ["F", "4e", 0.308, 0.131, 0.9849]], "relaxed_in": "r²SCAN+U (U = 2.5 eV on Fe)", "starting_structure": "a calculated one from the Alexandria database"}, "ground_state": {"method": "r²SCAN+U", "program": "our DFT code", "energy_above_hull_meV_per_atom": 35, "magnetic_order": "antiferromagnetic", "kind_of_order_is_decided_in_this_method": false}, "notes_on_the_results": {"notes": ["The remaining notes are on the crystal's structure and ground state.", "The magnetic order is undecided, since the lowest states are too close to rank with confidence.", "The electrons with a U may settle in several states, and this is the lowest that a search found in this cell."]}, "run_times": {"this_property": ["Our DFT code, r²SCAN+U single point with density of states (18 atoms, 80 k-points, 560-point k-mesh for the density of states, spin-polarised): 93 s on 16 vCPUs (AMD EPYC)."]}}